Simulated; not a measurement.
{"formula": "K2PbUBr8", "space_group": "P2/m", "property": "electric field gradients and quadrupole couplings", "method": {"name": "r²SCAN+U (U = 1 eV on uranium)", "program": "dft", "known_error": "In our tests on 74 crystals, none a known magnet or with a U, 83 quadrupole couplings lay typically 10% from the measured ones, but small ones can be far off, and in four salts with nearly degenerate d orbitals Fe's Mössbauer splittings were mostly 1.6 to 3 times too large."}, "notes": ["The gradients are for atoms at rest. Vzz is the tensor's principal value of largest size. A coupling is the size of eQVzz/h, for the isotope's tabulated quadrupole moment Q (Stone, IAEA, INDC(NDS)-0833, 2021). A site's number counts its element's sites in the structure's order.", "Spin–orbit coupling is left out, which can move the gradients at and beside Pb and U. In our tests it moved some heavy elements' by next to nothing, and Bi's in Bi₂Se₃ by over half.", "We haven't compared a gradient at Pb with measurement, so the known error doesn't cover it.", "The gradients are those of the magnetic state, whose order, uneven filling of the orbitals or slight distortion can give a site a gradient or an asymmetry that the structure's symmetry forbids. Where it makes a site's atoms differ, the largest is given. An NQR line leaves out the hyperfine field of that order, which would split it.", "The remaining notes are on the crystal's structure and ground state.", "The ground state's moments on uranium are the spins alone, without the orbital moments that spin–orbit coupling brings. The real moments on uranium, and their order, may be quite different, or they may vanish.", "In our tests on UO₂, CeO₂ and CeF₃, the gap in r²SCAN+U was about 1 to 3 eV too narrow (against the measured gaps in Chen and Kaltsoyannis, J. Phys. Chem. C 126, 11426, 2022; Lukens et al., Chemical Science, 2023; and Itoh et al., Journal of Luminescence, 2009).", "r²SCAN+U can choose the wrong magnetic order, or give one to a crystal that really has none."], "caution": "Some of these results are doubtful; see the notes after them.", "values": {"sites": {"K": {"Vzz_1e21_V_per_m2": 1.52, "asymmetry": 0.56, "isotope": "39K", "quadrupole_coupling_size_MHz": 2.21, "highest_NQR_line_MHz": 1.16}, "Pb": {"Vzz_1e21_V_per_m2": -38.1, "asymmetry": 0.23}, "U": {"Vzz_1e21_V_per_m2": null}, "Br1": {"Vzz_1e21_V_per_m2": 13.8, "asymmetry": 0.07, "Vzz_axis": "towards a neighbouring Pb", "isotope": "79Br", "quadrupole_coupling_size_MHz": 103, "highest_NQR_line_MHz": 51.7}, "Br2": {"Vzz_1e21_V_per_m2": 12.4, "asymmetry": 0.09, "Vzz_axis": "towards a neighbouring U", "isotope": "79Br", "quadrupole_coupling_size_MHz": 92.3, "highest_NQR_line_MHz": 46.2}, "Br3": {"Vzz_1e21_V_per_m2": -12.6, "asymmetry": 0.49, "Vzz_axis": "at 87° to its shortest bond (to U)", "isotope": "79Br", "quadrupole_coupling_size_MHz": 94.3, "highest_NQR_line_MHz": 49.0}}}, "structure": {"cell": {"a": 6.834, "b": 9.098, "c": 7.667, "beta": 91.7}, "sites": [["K", "2i", 0, 0.2481, 0], ["Pb", "1g", 0.5, 0, 0.5], ["U", "1h", 0.5, 0.5, 0.5], ["Br", "2m", 0.2535, 0, 0.1839], ["Br", "2n", 0.2754, 0.5, 0.1901], ["Br", "4o", 0.2666, 0.2751, 0.6324]], "relaxed_in": "r²SCAN+U (U = 1 eV on uranium)", "starting_structure": "a calculated one from the Alexandria database"}, "ground_state": {"method": "r²SCAN+U", "program": "dft", "energy_above_hull_meV_per_atom": 64, "magnetic_order": "ferromagnetic", "kind_of_order_is_decided_in_this_method": false}, "notes_on_the_results": {"notes": ["In 10²¹ V/m², Vzz comes out as −15.9 (asymmetry 0.98) at U. That isn't given as a value, since the f shell may be partly filled, and this calculation can't be relied on for which of its orbitals are filled.", "By Löwdin's projections, Br1's p orbital along the axis of Vzz holds 1.76 electrons, and the two across it 1.94 each on average; Br2's p orbital along the axis of Vzz holds 1.73 electrons, and the two across it 1.86 each on average; Br3's p orbital along the axis of Vzz holds 1.86 electrons, and the two across it 1.74 each on average. These counts move charge from anions to cations, so they compare only between sites with like neighbours, and to about 0.03 electron. In our tests an imbalance of under 0.2 electron followed the gradient poorly.", "Where the asymmetry is near 1, Vzz's sign and axis say little.", "The remaining notes are on the crystal's structure and ground state.", "The magnetic order is undecided, since the lowest states are too close to rank with confidence.", "The electrons with a U may settle in several states, and this is the lowest that a search found in this cell."]}, "run_times": {"this_property": ["r²SCAN+U single point with electric field gradients (12 atoms, 96 k-points, spin-polarised): 48 s on 16 vCPUs (Intel Xeon).", "r²SCAN+U single point (12 atoms, 96 k-points, spin-polarised): 40 s on 16 vCPUs (Intel Xeon).", "Together these used 23 vCPU-minutes."]}}